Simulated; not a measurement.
{"formula": "Ca4Au5Si3", "space_group": "Cm", "property": "electric field gradients and quadrupole couplings", "method": {"name": "r²SCAN", "program": "dft", "known_error": "These runs use's own PAW data, which differ from the ground state's."}, "notes": ["The gradients are for atoms at rest. Vzz is the tensor's principal value of largest size. A coupling is the size of eQVzz/h, for the isotope's tabulated quadrupole moment Q (Stone, IAEA, INDC(NDS)-0833, 2021). A site's number counts its element's sites in the structure's order.", "Spin–orbit coupling is left out, which can move the gradients at and beside Au. In our tests it moved some heavy elements' by next to nothing, and Bi's in Bi₂Se₃ by over half."], "caution": "Some of these results are doubtful; see the notes after them.", "values": {"sites": {"Ca1": {"Vzz_1e21_V_per_m2": 1.4, "asymmetry": 0.61, "isotope": "43Ca", "quadrupole_coupling_size_MHz": 1.38, "highest_NQR_line_MHz": 0.284}, "Ca2": {"Vzz_1e21_V_per_m2": 0.83, "asymmetry": 0.51, "isotope": "43Ca", "quadrupole_coupling_size_MHz": 0.821, "highest_NQR_line_MHz": 0.171}, "Ca3": {"Vzz_1e21_V_per_m2": 1.19, "asymmetry": 0.34, "isotope": "43Ca", "quadrupole_coupling_size_MHz": 1.17, "highest_NQR_line_MHz": 0.248}, "Ca4": {"Vzz_1e21_V_per_m2": -0.86, "asymmetry": 0.48, "isotope": "43Ca", "quadrupole_coupling_size_MHz": 0.851, "highest_NQR_line_MHz": 0.178}, "Au1": {"Vzz_1e21_V_per_m2": 46.2, "asymmetry": 0.24, "Vzz_axis": "at 89° to its shortest bond (to Si)", "isotope": "197Au", "quadrupole_coupling_size_MHz": 611, "highest_NQR_line_MHz": 308}, "Au2": {"Vzz_1e21_V_per_m2": 39.4, "asymmetry": 0.02, "Vzz_axis": "at 83° to its shortest bond (to Si)", "isotope": "197Au", "quadrupole_coupling_size_MHz": 521, "highest_NQR_line_MHz": 261}, "Au3": {"Vzz_1e21_V_per_m2": -6.96, "asymmetry": 0.13, "Vzz_axis": "towards a neighbouring Si", "isotope": "197Au", "quadrupole_coupling_size_MHz": 92.0, "highest_NQR_line_MHz": 46.1}, "Au4": {"Vzz_1e21_V_per_m2": -30.5, "asymmetry": 0.99, "isotope": "197Au", "quadrupole_coupling_size_MHz": 403, "highest_NQR_line_MHz": 232}, "Au5": {"Vzz_1e21_V_per_m2": -31.3, "asymmetry": 0.82, "Vzz_axis": "towards a neighbouring Si", "isotope": "197Au", "quadrupole_coupling_size_MHz": 414, "highest_NQR_line_MHz": 229}, "Si1": {"Vzz_1e21_V_per_m2": 1.13, "asymmetry": 0.11}, "Si2": {"Vzz_1e21_V_per_m2": 1.83, "asymmetry": 0.24}, "Si3": {"Vzz_1e21_V_per_m2": 1.29, "asymmetry": 0.41}}}, "structure": {"cell": {"a": 10.54, "b": 4.446, "c": 10.587, "beta": 93.96}, "sites": [["Ca", "2a", 0, 0, 0], ["Ca", "2a", 0.1914, 0, 0.2878], ["Ca", "2a", 0.4895, 0, 0.4986], ["Ca", "2a", 0.6945, 0, 0.7936], ["Au", "2a", 0.1887, 0, 0.5834], ["Au", "2a", 0.4075, 0, 0.7981], ["Au", "2a", 0.4815, 0, 0.1914], ["Au", "2a", 0.7178, 0, 0.075], ["Au", "2a", 0.8924, 0, 0.3181], ["Si", "2a", 0.2965, 0, 0.0045], ["Si", "2a", 0.7911, 0, 0.5259], ["Si", "2a", 0.9725, 0, 0.6949]], "relaxed_in": "r²SCAN", "starting_structure": "a guess, made by putting other elements into another crystal's structure, and relaxing or resizing it with learned potentials"}, "ground_state": {"method": "r²SCAN", "program": "dft", "energy_above_hull_meV_per_atom": 0, "magnetic_order": "none"}, "notes_on_the_results": {"notes": ["By Löwdin's projections in the DFT code, Au1's d orbitals hold 9.60 electrons, and dxy + dx²−y² − (dxz + dyz)/2 − dz² is −0.07, with z along the axis of Vzz; Au2's d orbitals hold 9.60 electrons, and dxy + dx²−y² − (dxz + dyz)/2 − dz² is −0.07, with z along the axis of Vzz; Au5's d orbitals hold 9.67 electrons, and dxy + dx²−y² − (dxz + dyz)/2 − dz² is +0.06, with z along the axis of Vzz. These counts move charge from anions to cations, so they compare only between sites with like neighbours, and to about 0.03 electron. A positive imbalance makes Vzz more positive, but uneven p orbitals, which aren't counted, often outweigh it.", "The gradient at Au1, Au2, Au3, Au4 and Au5 is less sure than the known error says. Those of linear gold(I) were 11 to 38% too small, and those of square-planar gold(III) up to 1.9 mm/s off, most of all where the measured one is near zero.", "At Ca1, Ca2, Ca3, Ca4, Si1, Si2 and Si3, a coarser mesh of k-points may change the gradient by up to a quarter, or by 0.04 × 10²¹ V/m² where it is small.", "Where the asymmetry is near 1, Vzz's sign and axis say little."]}, "run_times": {"this_property": ["r²SCAN single point with electric field gradients (12 atoms, 784 k-points): 2.8 min on 4 vCPUs (Intel Xeon).", "r²SCAN single point with electric field gradients on a coarser k-mesh as a check (12 atoms, 384 k-points): 2.4 min on 4 vCPUs (Intel Xeon).", "r²SCAN single point (12 atoms, 384 k-points): 25 s on 16 vCPUs (AMD EPYC).", "Together these used 27 vCPU-minutes."]}}